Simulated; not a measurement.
{"formula": "Sc7Te", "space_group": "Cmcm", "property": "vacancy", "of": {"defect": "Te vacancy", "charge": 0}, "method": {"name": "r²SCAN supercell, relaxed in a fixed cell", "program": "dft", "known_error": "In 25 pure metals the vacancy's energy was 0.3 eV from the measured one on average and up to 1.1 eV off; no alloy or metallic compound was checked, and of magnetic compounds only two oxides, whose O vacancies were 0.3 and 0.9 eV too high."}, "notes": ["It is in an antiferromagnetic supercell of 96 atoms that repeats every 10.8 Å.", "In the compound the chemical potential of Te is at most its element's, and wherever it is lower, the vacancy costs less by as much.", "The values leave out spin–orbit coupling."], "caution": "The crystal's structure or ground state is in some doubt; see the notes after the results.", "structure": {"cell": {"a": 3.613, "b": 11.558, "c": 18.695}, "sites": [["Sc", "4c", 0, 0.0636, 0.25], ["Sc", "8f", 0, 0.1436, 0.0137], ["Sc", "8f", 0, 0.2539, 0.6447], ["Sc", "8f", 0, 0.4812, 0.1076], ["Te", "4c", 0, 0.3526, 0.25]], "relaxed_in": "r²SCAN", "starting_structure": "a guess, made by putting other elements into another crystal's structure, and relaxing or resizing it with learned potentials"}, "values": {"formation_energy_with_its_atom_put_in_its_element_eV": 3.79, "the_same_with_no_atom_moved_eV": 4.02, "element_as": "trigonal Te (space group P3_121)", "change_of_net_moment_muB": 3.9}, "ground_state": {"method": "r²SCAN", "program": "dft", "energy_above_hull_meV_per_atom": 22, "magnetic_order": "antiferromagnetic", "kind_of_order_is_decided_in_this_method": false}, "notes_on_the_results": {"notes": ["Relaxing moves the nearest atoms: 9 Sc by between 0.16 Å inwards and 0.12 Å outwards.", "A learned potential (PET-OMat) gave DFT its first guess, and found no other low minimum by pushing the atoms around this vacancy.", "The remaining notes are on the crystal's structure and ground state.", "The magnetic order is undecided, since the lowest states are too close to rank with confidence. DFT often gives a metal weak moments that the real one lacks, so this one's may not be real."]}, "run_times": {"this_property": ["The learned potential PET-OMat, relaxations of a supercell with a vacancy (95 atoms, 1 defect position): 38 s on 16 vCPUs (AMD EPYC).", "r²SCAN relaxation in a fixed cell, 2 runs (8 k-points, spin-polarised, 4 steps): 4.5 min (95 atoms) and 4.7 min (96 atoms) on 16 vCPUs (AMD EPYC).", "r²SCAN single point, 4 runs (spin-polarised): from 29 s (32 atoms, 24 k-points) to 26 min (95 atoms, 72 k-points) on 16 vCPUs (AMD EPYC), summing to 33 min.", "Together these used 11 vCPU-hours.", "Its runs, timed or not, include those on the perfect crystal, but not any shared ones behind its element's energy."]}}